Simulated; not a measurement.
{"formula": "TlBi3O4Cl2", "space_group": "Amm2", "property": "relaxed structure and formation energy", "method": {"name": "r²SCAN+rVV10", "program": "dft", "known_error": "On layered crystals in our tests, it missed measured formation enthalpies by 0.08 eV per atom and volumes by 1.9% on average. Its competing phases and elements may have used any of our builds. Put on one zero, their energies agreed within 0.13 meV per atom in nine of ten, but about one magnetic run in fifty ended in another state."}, "notes": ["A learned potential took the relaxation's first steps, and DFT finished it. No distortion of lower symmetry was looked for, except any that an order of spins or orbitals brings, so the crystal may be unstable against one.", "The values with spin–orbit coupling rest on a further run, with no atom moved. All the others leave it out. In our tests on four compounds of Pb, formation energies lay 0.12 eV per atom below measured enthalpies on average without the coupling, and 0.03 below with it.", "The hull is built from a list of measured and predicted phases of these elements, in the same method. Most of those were relaxed by a learned potential and then loosely by DFT, which in a few left the potential's cell as it was.", "Without spin–orbit coupling, which lowers free atoms of Tl, Pb, Bi and Po, the cohesive energy is too high.", "A label such as Bi1 counts that element's sites, in the structure's order.", "The formation energy is relative to hcp Tl, rhombohedral Bi, O₂ molecules and Cl₂ molecules.", "Our list of phases has no other structure of this formula, so none was compared.", "The gap in r²SCAN+rVV10 is typically 20 to 30% too narrow, by our tests.", "With spin–orbit coupling a gap in r²SCAN+rVV10 is usually too narrow, so it needn't be nearer the real one than the gap without."], "values": {"formation_energy_eV_per_atom": -1.38, "energy_above_hull_meV_per_atom": 0, "cohesive_energy_eV_per_atom": 3.78, "band_gap_eV": 1.89, "gap_is_direct": false, "least_direct_gap_eV": 2.28, "density_g_per_cm3": 8.21, "volume_Å3_per_atom": 19.53, "magnetic_order": "none", "formation_energy_with_spin_orbit_eV_per_atom": -1.234, "band_gap_with_spin_orbit_eV": 1.62, "least_direct_gap_with_spin_orbit_eV": 2.01, "dimensions_of_bonding": 3, "is_polar": true, "nearest_neighbours_Å": {"Bi–O": 2.2, "Tl–O": 2.65, "Bi–Cl": 3.21, "Tl–Cl": 3.29}, "neighbours": {"Tl": "4 O at 2.65 Å and 4 Cl (2 at 3.29 and 2 at 3.37 Å) [TlO₄Cl₄ square antiprism]", "Bi1 and Bi3": "4 O at 2.26 to 2.27 Å and 4 Cl at 3.21 to 3.30 Å", "Bi2": "4 O at 2.20 Å, 4 Bi (2 at 3.57 and 2 at 3.58 Å) and 4 Cl (2 at 3.61 and 2 at 3.72 Å) [1 more Cl at 4.03 Å]", "O": "3 Bi (1 at 2.20, 1 at 2.26 and 1 at 2.27 Å) and 1 Tl at 2.65 Å", "Cl1": "6 Bi (2 at 3.21, 2 at 3.22 and 2 at 3.72 Å) and 2 Tl at 3.37 Å", "Cl2": "2 Tl at 3.29 Å and 4 Bi (2 at 3.29 and 2 at 3.30 Å)"}, "shortest_distances_of_other_pairs_Å": {"Tl–Bi": 3.53}, "lowest_mixture_of_other_formulas": [{"formula": "Bi3O4Cl", "space_group": "P4/mmm", "share_of_atoms": 0.8, "formation_energy_eV_per_atom": -1.422, "structure_is_by_analogy": true}, {"formula": "TlCl", "space_group": "Pm-3m", "share_of_atoms": 0.2, "formation_energy_eV_per_atom": -1.214, "structure_is_from": "the Materials Project"}], "energy_above_that_mixture_meV_per_atom": 0}, "structure": {"cell": {"a": 5.56, "b": 5.54, "c": 12.682}, "sites": [["Tl", "2a", 0, 0, 0], ["Bi", "2a", 0, 0, 0.2784], ["Bi", "2b", 0.5, 0, 0.4565], ["Bi", "2b", 0.5, 0, 0.7791], ["O", "8f", 0.2607, 0.24, 0.3673], ["Cl", "2a", 0, 0, 0.6511], ["Cl", "2b", 0.5, 0, 0.1385]], "relaxed_in": "r²SCAN+rVV10", "before_relaxation": {"source": "a calculated one, made by putting other elements into a structure from the Materials Project or the Crystallography Open Database and relaxing it with the learned potential PET-OMat", "space_group": "Amm2", "cell": {"a": 5.649, "b": 5.617, "c": 13.268}, "sites": [["Tl", "2a", 0, 0, 0], ["Bi", "2a", 0, 0, 0.2803], ["Bi", "2b", 0.5, 0, 0.4506], ["Bi", "2b", 0.5, 0, 0.7802], ["O", "8f", 0.2598, 0.2408, 0.3663], ["Cl", "2a", 0, 0, 0.6572], ["Cl", "2b", 0.5, 0, 0.1435]]}}, "notes_on_the_results": {"notes": ["Through its 4 O and 4 Cl, Tl shares faces with 5 Bi, edges with 8 Bi, and corners with 4 Tl and 4 Bi. Through its 4 O and 4 Cl, Bi1 shares faces with 1 Tl and 4 Bi, edges with 2 Tl and 6 Bi, and corners with 4 Tl and 4 Bi. Through its 4 O and 4 Cl, Bi2 shares faces with 4 Tl and 1 Bi, edges with 8 Bi, and corners with 8 Bi. Through its 4 O and 4 Cl, Bi3 shares faces with 5 Bi, edges with 6 Tl and 2 Bi, and corners with 8 Bi.", "The Bi₃O₄Cl in the mixture lies 11 meV per atom below a measured form, which is in space group C2/c (COD 8101670).", "The relaxed crystal is itself among the listed phases, one built by analogy with a form of NaBi₃O₄Cl₂.", "No moments survive from a start with parallel spins.", "The band gap is indirect, from a point near k = (0.5, 0.5, 0) to Γ. The least direct gap lies at Γ. Here k is in the reciprocal axes of the conventional cell."]}, "run_times": {"relaxation_and_ground_state": ["r²SCAN+rVV10 single point, 2 runs (10 atoms): 15 s (36 k-points) and 24 s (48 k-points, spin-polarised) on 4 vCPUs (Intel Xeon).", "r²SCAN+rVV10 relaxation (10 atoms, 48 k-points, 7 steps): 34 s on 4 vCPUs (Intel Xeon).", "r²SCAN+rVV10 relaxation (10 atoms, 200 k-points, 2 steps): 11 s on 16 vCPUs (Intel Xeon).", "r²SCAN+rVV10 single point with band energies, 2 runs (10 atoms, 48 k-points): 11 s (bands at 11 k-points) and 21 s (bands at 63 k-points) on 4 vCPUs (Intel Xeon).", "r²SCAN+rVV10+SOC single point with band energies, 2 runs (10 atoms, 36 k-points): 14 s (with a search for the band edges over many further k-points) and 17 s (bands at 10 k-points) on 16 vCPUs (Intel Xeon).", "Together these used 18 vCPU-minutes."]}}